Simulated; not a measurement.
{"formula": "Ni6Zn2CN", "space_group": "P4/mmm", "property": "plasma frequency and Fermi velocity", "method": {"name": "r²SCAN", "program": "Our DFT code and BoltzTraP2 26.3.1", "known_error": "In our tests on 28 metals, its plasma frequencies missed the measured ones by 13% in the median and were mostly too high, most of all in the magnets Fe and FeSn, at 1.7 and 2.6 times the measured."}, "notes": ["BoltzTraP2 interpolated the bands from 1183 irreducible k-points. The sums over the Fermi surface are at 300 K, without spin–orbit coupling. The plasma frequency is Drude's, unscreened. All electrons are taken to have one mean free path λ, which isn't calculated. Correlations that make electrons heavier are left out."], "values": {"plasma_frequency_eV": 3.2, "rms_fermi_velocity_1e5_m_per_s": 2.87, "resistivity_times_mean_free_path_1e-16_ohm_m2": 15.1, "lowest_plasma_frequency_eV": 2.89, "highest_plasma_frequency_eV": 3.35, "resistivity_times_mean_free_path_along_best_axis_1e-16_ohm_m2": 13.5, "resistivity_times_mean_free_path_along_worst_axis_1e-16_ohm_m2": 19.5}, "structure": {"cell": {"a": 3.728, "c": 7.458}, "sites": [["Ni", "2e", 0, 0.5, 0.5], ["Ni", "2f", 0, 0.5, 0], ["Ni", "2g", 0, 0, 0.2486], ["Zn", "2h", 0.5, 0.5, 0.2484], ["C", "1a", 0, 0, 0], ["N", "1b", 0, 0, 0.5]], "relaxed_in": "r²SCAN", "starting_structure": "a calculated one, made by putting other elements into a structure from the Materials Project or the Crystallography Open Database and relaxing it with the learned potential PET-OMat"}, "ground_state": {"method": "r²SCAN", "program": "our DFT code", "energy_above_hull_meV_per_atom": 50, "magnetic_order": "none"}, "repeats": [{"of": "a sum over the Fermi surface", "report": ["Fermi surface at 300 K, on the structure that our DFT code relaxed, by BoltzTraP2 on VASP's bands in r²SCAN without spin–orbit coupling.", "The plasma frequency is 3.35 eV in the ab plane and 2.89 along c, with a root mean square of 3.20. The root-mean-square velocity is 2.85 × 10⁵ m/s. On its own k-mesh and at 300 K, this sum has 0.50 states per eV and atom at the Fermi level.", "With one mean free path for all electrons, the resistivity times that path is 13.5 × 10⁻¹⁶ Ω m² in the ab plane and 19.5 along c, with a harmonic mean of 15.1.", "Each run chooses its own uniform k-mesh, which here has 15,000 points, so part of any difference from another run may be the mesh's."], "run_times": {"this_calculation": ["BoltzTraP2, band interpolation and Boltzmann transport, 4 runs (10 atoms, 5 bands): from 3 s (90 irreducible k-points) to 10 s (1,183 irreducible k-points) on 4 vCPUs (Intel Xeon), summing to 22 s."]}}], "notes_on_the_results": {"notes": ["The plasma frequency is 3.35 eV in the ab plane and 2.89 along c, with a root mean square of 3.20. On their own k-mesh, these sums have 0.50 states per eV and atom at the Fermi level.", "The resistivity times λ is 13.5 × 10⁻¹⁶ Ω m² in the ab plane and 19.5 along c, with a harmonic mean of 15.1."]}, "run_times": {"this_property": ["Our DFT code, r²SCAN single point with band energies (10 atoms, 432 k-points, bands at 90 k-points): 14 s on 4 vCPUs (AMD EPYC).", "Our DFT code, r²SCAN single point with band energies, 6 runs (10 atoms, 432 k-points): from 9 s (bands at 192 k-points) to 14 s (bands at 320 k-points) on 16 vCPUs (AMD EPYC), summing to 72 s.", "BoltzTraP2, band interpolation and Boltzmann transport, 4 runs (10 atoms, 5 bands): from 4 s (90 irreducible k-points) to 15 s (1,183 irreducible k-points) on 4 vCPUs (Intel Xeon), summing to 28 s.", "Together these used 22 vCPU-minutes."]}}